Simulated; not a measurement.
{"formula": "Cd3BeTe4", "space_group": "P-43m", "property": "Raman spectrum", "method": {"name": "harmonic modes at Γ, from force constants by displacements in r²SCAN+rVV10, and Born charges and Raman tensors by perturbation theory in r²SCAN, with Placzek's formula for a powder's areas at 532 nm and 300 K, off resonance", "program": "The DFT code, with our own scripts for the modes, their symmetries and their areas", "known_error": "In our tests on 40 insulators, half of 110 measured Raman lines were met within 1.4%, and nine in ten within 7%; the line of largest area was the one that is measured strongest in 8 of 10 crystals (whose spectra we took from memory), and no efficiency was set against a measured one."}, "notes": ["Strongest means of largest area. Widths aren't calculated, and a narrow line may stand taller.", "Only a few kinds of bond are examined in naming a mode's motion, so it may also stretch others.", "Stability away from Γ wasn't calculated.", "The values leave out spin–orbit coupling.", "The remaining notes are on the crystal's structure and ground state.", "The gap in r²SCAN+rVV10 is typically 20 to 30% too narrow, by our tests.", "With spin–orbit coupling a gap in r²SCAN+rVV10 is usually too narrow, so it needn't be nearer the real one than the gap without."], "caution": "Some of these results are doubtful; see the notes after them.", "values": {"lines_allowed_by_symmetry": 6, "strongest_line_cm-1": 55, "strongest_line_percent_of_area": 72, "strongest_line_efficiency_1e-9_per_cm_per_sr": 3600, "total_efficiency_1e-9_per_cm_per_sr": 5100, "lines": [{"frequency_cm-1": 55, "symmetry": "T2", "area_percent_of_strongest": 100, "kinetic_energy_and_motion": "Cd 49%, Te 49%"}, {"frequency_cm-1": 134, "symmetry": "A1", "area_percent_of_strongest": 26, "kinetic_energy_and_motion": "Te 100%; stretches Be–Te symmetrically"}, {"frequency_cm-1": 138, "symmetry": "E", "area_percent_of_strongest": "<1", "kinetic_energy_and_motion": "Te 100%; bends BeTe₄ groups"}, {"frequency_cm-1": 141, "symmetry": "T2", "area_percent_of_strongest": 3, "kinetic_energy_and_motion": "Te 52%, Cd 48%; stretches Cd–Te"}, {"frequency_cm-1": 143, "symmetry": "T2", "area_percent_of_strongest": "<1", "kinetic_energy_and_motion": "Cd 63%, Te 36%; stretches Cd–Te"}, {"frequency_cm-1": 394, "symmetry": "T2", "area_percent_of_strongest": 9, "kinetic_energy_and_motion": "Be 96%; stretches Be–Te antisymmetrically"}], "optical_modes_by_where_symmetry_allows_them": {"Raman": "A1 + E", "Raman and infrared": "4T2", "neither Raman nor infrared": "2T1"}, "mean_electronic_permittivity": 7.42}, "structure": {"cell": {"a": 6.294}, "sites": [["Cd", "3c", 0, 0.5, 0.5], ["Be", "1a", 0, 0, 0], ["Te", "4e", 0.2278, 0.2278, 0.2278]], "relaxed_in": "r²SCAN+rVV10", "starting_structure": "a calculated one, made by putting other elements into a structure from the Materials Project or the Crystallography Open Database and relaxing it with the learned potential PET-OMat"}, "ground_state": {"method": "r²SCAN+rVV10", "program": "dft", "energy_above_hull_meV_per_atom": 30, "magnetic_order": "none"}, "notes_on_the_results": {"notes": ["With a least direct gap of only 1.71 eV in r²SCAN+rVV10, the Raman strengths are rough, and in our test a gap of 1.2 eV gave ZnO the wrong strongest line. They grow fast as a gap narrows, so any error in the gap shows in them, and a laser of 2.33 eV that is near the real gap, or above it, gives other strengths, by resonance.", "Polar modes are given at their transverse frequencies, with only the Raman area that is scattered within about 15 cm⁻¹ of those. Their longitudinal and oblique waves scatter at other frequencies, up to 406 cm⁻¹, and are left out of the lines, the total and the shares."]}, "run_times": {"this_property": ["r²SCAN+rVV10 finite-difference Γ-point phonons with their ground state (8 atoms, 54 k-points): 16 s on 16 vCPUs (AMD EPYC 9R45).", "r²SCAN DFPT permittivity and Born charges with their ground state (8 atoms, 54 k-points, further k-points of its own for the field's response): 75 s on 4 vCPUs (Intel Xeon 6975P-C).", "r²SCAN DFPT Raman tensors and χ⁽²⁾ with their ground state (8 atoms, 4×4×4 k-mesh, 7×7×7 k-mesh for the density and further k-points of its own for the field's response): 1.8 min on 16 vCPUs (AMD EPYC).", "Together these used 38 vCPU-minutes."]}}